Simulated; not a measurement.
{"formula": "Li2FeRh3O8", "space_group": "R-3m", "property": "a calculation that gave no result", "of": {"calculation": "the spins' linear response", "settings": {"transition": "Curie", "functional": "r2SCAN"}}, "method": {"name": "the spins' linear response, for the crystal as relaxed in r²SCAN+U (U = 2.5 eV on Fe)", "program": "dft"}, "notes": ["The remaining notes are on the crystal's structure and ground state.", "r²SCAN+U can choose the wrong magnetic order, or give one to a crystal that really has none."], "caution": "The crystal's structure or ground state is in some doubt; see the notes after the results.", "structure": {"cell": {"a": 6.062, "c": 14.3}, "sites": [["Li", "6c", 0, 0, 0.3812], ["Fe", "3a", 0, 0, 0], ["Rh", "9d", 0.5, 0, 0.5], ["O", "6c", 0, 0, 0.2363], ["O", "18h", 0.1516, 0.8484, 0.089]], "relaxed_in": "r²SCAN+U (U = 2.5 eV on Fe)", "starting_structure": "a guess, made by putting other elements into another crystal's structure, and relaxing or resizing it with learned potentials"}, "ground_state": {"method": "r²SCAN+U", "program": "dft", "energy_above_hull_meV_per_atom": 32, "magnetic_order": "ferromagnetic"}, "notes_on_the_results": {"notes": ["The calculation in r²SCAN gave no ordering temperature. The response leaves out the U with which the crystal was relaxed. The response couldn't be completed, as happens where a moment dies on the finer mesh or the state is unstable, so there are no values.", "The remaining notes are on the crystal's structure and ground state.", "The ground state's Fermi level lies about 0.7 eV below a gap of about 1.3 eV, with 2 holes between them for every 14 atoms.", "The crystal comes out as a metal with its U, which suits insulators: a U favours moments, and an order of charges or orbitals that would open a gap can be missed.", "The ground state leaves out spin–orbit coupling, which is strong on Rh, and can change or remove the moments, and with them the order and any gap."]}, "run_times": {"this_calculation": ["r²SCAN single point (14 atoms, 98 k-points, spin-polarised, light settings): 79 s on 4 vCPUs (Intel Xeon).", "r²SCAN single point with exchange couplings, stopped by an error (14 atoms, 9×9×9 k-mesh, spin-polarised): 11 min on 16 vCPUs (Intel Xeon).", "Together these used 2.9 vCPU-hours."]}}